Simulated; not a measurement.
{"material": "amorphous Ag₈Se₉₂", "family": "infrared chalcogenide glasses", "design": {"base": "Se", "second": "Ag", "second_percent": 8, "third": null, "third_percent": 0, "fourth": null, "fourth_percent": 0}, "nominal_atomic_percent": {"Ag": 8.0, "Se": 92.0}, "method": "One cell of this glass, which learned potentials quenched from the melt and DFT then relaxed. One cell's values scatter about the glass's. The melts were cooled under a load, which was chosen to bring six trial glasses near their measured densities. So fast a quench leaves more disorder than a real glass has, and the composition may really crystallise or unmix. VASP then calculated the cells in r²SCAN+rVV10 at one k-point, without spin. A cell counts as relaxed if no force is over 0.15 eV/Å. A learned potential proposes how the ions follow a strain or a field, and directions in which it slides are pinned. That can leave one cell's modulus a fifth too high. The moduli are Voigt's averages, an upper bound. Neighbours are counted within 0.4 Å of the sum of their covalent radii but not across four-membered rings, and their means are over the atoms. The mean bond length averages each kind of bond's median. The formation energy is from the elements' crystals and molecules, whose runs had their own cutoff and k-meshes, with no correction. The electrons' responses are plain r²SCAN's. The spectrum is of independent electrons on a finer mesh, with the empty bands raised by HSE06's shift. Tauc's line is fitted where α is 100,000 to 400,000 per cm. The index is at 1550 nm, from that spectrum alone. The index leaves out the defects' absorption, below the Tauc gap or under 0.25 eV in r²SCAN. A nearly gapless cell's index can be a fifth from the others'.", "check_against_measurements": {"summary": "Against measurements on chalcogenide films and glasses, this method's mean error, and its root-mean-square error in a change, were: density 3% low and 4% (32 cases, and 1 with no value); Young's modulus 14% low and 20% (32 cases); index 7% high and 11% (18 cases); dielectric constant κ 4% high and 24% (8 cases, and 2 with no value); Tauc gap 22% low and 29% (27 cases). Over amorphous materials of all sorts, they were 1% high and 2% for 50 bond lengths, and 1% high and 13% for 53 coordination numbers. Between like materials the Tauc gap did no better than predicting no change. There were too few cases to judge dielectric constant κ. No formation energy or thermal conductivity was compared.", "properties": {"density": {"bar": "met", "least_change_taken_as_resolved": "10%"}, "Young's modulus": {"bar": "missed, with an error in a change of 20%, against a bar of 13% and 44% for predicting no change", "least_change_taken_as_resolved": "22%"}, "refractive index": {"bar": "missed, with an error in a change of 11%, against a bar of 3.5% and 22% for predicting no change", "least_change_taken_as_resolved": "13%"}, "mean bond length": {"bar": "missed, with an error in a change of 2.7% among films, against a bar of 2% and 22% for predicting no change", "least_change_taken_as_resolved": "4%"}, "mean coordination number": {"bar": "missed, with an error in a change of 13% (15% among films), against a bar of 10% and 69% for predicting no change", "least_change_taken_as_resolved": "17%"}}, "failed": {"Tauc gap, between like materials": "an error in a change of 29%, against a bar of 9% and 24% for predicting no change"}}, "atoms_in_the_cell": {"Ag": 8, "Se": 92}, "density_g_per_cm3": 4.674, "youngs_modulus_gpa": 13.935, "mean_coordination": 2.36, "mean_bond_length_angstrom": 2.437, "formation_energy_ev_per_atom": 0.083, "refractive_index": 3.108, "tauc_gap_ev": 1.033, "bulk_modulus_gpa": 13.239, "shear_modulus_gpa": 5.26, "hse06_gap_between_levels_at_gamma_ev": 0.321, "failures": ["It gave no response to a field. Its gap in r²SCAN is under 0.25 eV, which is too narrow for a finite field."], "structure_from_the_learned_potential": {"cubic_cell_side_angstrom": 14.024, "positions_angstrom": {"Ag": [[2.234, 7.974, 10.634], [8.323, 0.944, 13.33], [6.244, 9.791, 2.064], [4.623, 8.408, 3.887], [3.547, 8.866, 1.09], [12.623, 4.881, 13.344], [1.179, 6.332, 0.223], [12.274, 1.287, 8.627]], "Se": [[2.944, 7.464, 7.114], [4.477, 1.298, 3.706], [8.066, 12.931, 7.526], [6.236, 12.759, 4.29], [6.973, 10.613, 11.96], [2.752, 2.194, 10.142], [6.804, 8.784, 13.428], [5.104, 11.605, 5.903], [1.34, 8.723, 3.655], [10.278, 0.909, 5.12], [2.689, 3.299, 6.617], [13.242, 2.672, 6.635], [2.304, 4.598, 12.617], [6.594, 4.438, 8.011], [4.284, 6.259, 5.588], [2.871, 6.594, 2.211], [4.23, 11.374, 1.788], [6.541, 1.229, 9.711], [9.966, 5.074, 2.757], [7.007, 7.594, 3.193], [9.643, 12.367, 2.852], [5.827, 2.342, 5.467], [8.635, 8.705, 6.697], [9.222, 0.986, 7.178], [3.158, 11.215, 12.169], [6.167, 3.912, 13.054], [10.675, 13.746, 12.206], [0.075, 9.761, 0.572], [2.107, 4.012, 4.446], [10.798, 1.858, 0.944], [9.511, 13.126, 10.221], [3.029, 10.207, 4.791], [11.09, 2.795, 10.467], [2.116, 0.924, 13.367], [10.921, 11.699, 13.406], [2.739, 6.052, 8.977], [13.43, 8.638, 4.883], [13.167, 3.128, 11.451], [7.476, 9.707, 9.817], [4.328, 11.89, 10.176], [11.902, 10.213, 3.963], [10.997, 8.826, 9.421], [7.561, 3.373, 4.315], [9.049, 8.224, 13.968], [2.2, 13.307, 8.051], [10.26, 10.146, 7.636], [0.135, 7.193, 11.956], [3.904, 1.039, 11.876], [1.129, 0.557, 9.725], [5.6, 8.479, 9.267], [13.965, 12.733, 5.195], [12.116, 12.729, 8.669], [9.876, 4.216, 7.167], [8.949, 6.216, 12.706], [9.037, 11.488, 0.684], [6.553, 6.138, 1.373], [0.878, 4.078, 7.876], [8.096, 3.165, 12.012], [13.74, 13.303, 1.559], [0.88, 10.481, 9.829], [3.933, 10.168, 8.679], [13.172, 12.005, 10.596], [1.439, 2.006, 3.37], [1.452, 0.315, 6.1], [1.11, 12.267, 3.246], [6.824, 13.885, 1.15], [8.024, 11.135, 3.979], [10.498, 4.94, 9.413], [5.88, 13.716, 7.907], [3.762, 8.999, 12.48], [10.194, 8.721, 3.31], [11.051, 6.313, 11.741], [6.913, 5.702, 9.991], [12.839, 8.937, 12.784], [11.882, 4.531, 6.068], [5.496, 1.779, 1.699], [4.661, 4.998, 2.077], [6.522, 6.071, 6.321], [7.297, 13.534, 11.103], [13.179, 2.14, 2.999], [5.177, 12.521, 13.97], [0.085, 9.59, 7.83], [9.977, 7.446, 5.265], [12.707, 6.772, 1.148], [0.651, 11.956, 13.917], [9.774, 3.982, 0.684], [5.019, 5.15, 11.284], [8.596, 1.441, 3.518], [13.107, 2.495, 0.547], [12.81, 7.717, 8.432], [2.216, 3.081, 0.34], [12.277, 5.551, 3.065]]}}, "structure_relaxed_by_dft": {"cubic_cell_side_angstrom": 14.24, "positions_angstrom": {"Ag": [[1.968, 8.476, 10.485], [8.655, 1.021, 13.691], [6.414, 9.848, 2.445], [4.982, 8.429, 4.482], [3.926, 9.473, 0.784], [12.62, 4.65, 13.51], [0.612, 6.414, 14.082], [11.712, 1.113, 8.936]], "Se": [[3.032, 7.567, 7.351], [4.369, 1.846, 3.124], [8.318, 13.118, 7.879], [6.571, 13.128, 4.637], [7.14, 10.668, 12.27], [2.944, 1.998, 10.305], [6.886, 8.885, 13.763], [5.406, 11.763, 6.091], [1.804, 8.921, 3.028], [10.395, 0.886, 5.308], [2.125, 3.933, 6.799], [13.152, 2.565, 7.114], [1.336, 4.301, 12.747], [6.49, 4.351, 8.261], [4.24, 6.197, 5.828], [2.597, 7.265, 1.393], [4.661, 11.651, 1.89], [6.951, 1.34, 10.085], [9.906, 5.031, 2.925], [7.184, 7.582, 3.414], [9.98, 12.47, 3.013], [5.383, 2.031, 5.37], [8.899, 8.532, 6.778], [9.41, 0.979, 7.387], [3.283, 11.646, 12.202], [5.966, 3.766, 13.243], [10.9, 13.992, 12.619], [13.95, 9.573, 0.314], [1.006, 5.163, 5.105], [10.873, 1.724, 1.421], [9.729, 13.297, 10.644], [3.71, 10.559, 4.946], [10.841, 2.858, 10.694], [2.442, 0.907, 13.724], [11.249, 12.004, 13.875], [2.911, 6.358, 9.349], [14.182, 8.471, 4.433], [13.042, 3.102, 11.516], [7.66, 9.751, 10.116], [4.52, 12.092, 10.132], [12.503, 10.029, 3.913], [11.645, 8.72, 9.201], [7.357, 3.137, 4.864], [9.047, 8.19, 0.135], [2.82, 13.869, 7.554], [10.412, 10.08, 7.761], [14.107, 7.502, 11.661], [4.084, 0.86, 12.027], [1.607, 0.288, 9.457], [5.776, 8.54, 9.581], [0.283, 12.997, 5.15], [12.325, 12.866, 8.595], [9.887, 4.26, 7.287], [8.933, 6.083, 13.233], [9.341, 11.542, 0.856], [6.27, 6.192, 1.702], [0.446, 3.803, 8.429], [7.999, 3.152, 12.303], [0.115, 13.144, 1.59], [1.075, 10.921, 9.551], [4.183, 10.232, 8.814], [13.391, 12.145, 10.5], [1.383, 3.837, 3.191], [1.587, 0.616, 5.818], [1.546, 12.254, 3.347], [7.182, 14.043, 1.229], [8.295, 11.45, 4.24], [10.39, 4.943, 9.546], [6.251, 14.172, 8.185], [3.488, 9.365, 12.45], [10.571, 8.76, 3.402], [10.953, 6.146, 12.153], [6.92, 5.596, 10.25], [12.913, 9.303, 12.457], [11.968, 4.437, 6.235], [6.132, 1.963, 1.691], [4.122, 5.568, 2.279], [6.494, 5.99, 6.591], [7.526, 13.751, 11.432], [14.093, 2.06, 2.971], [5.525, 12.858, 0.011], [0.294, 10.131, 7.508], [10.349, 7.416, 5.309], [12.462, 6.58, 1.009], [0.707, 11.724, 14.122], [9.747, 3.793, 0.939], [5.069, 5.424, 11.611], [8.581, 1.423, 3.812], [13.089, 2.2, 0.782], [13.494, 8.052, 7.896], [2.612, 3.166, 0.099], [12.226, 5.412, 3.031]]}}, "run_times": ["melt and quench on the learned potential PET-MAD-S 1.6 (with VASP's single points, to correct its pressure), 6 runs (100 atoms): 6,003 to 8,448 s each on 4 vCPUs (AMD EPYC).", "r²SCAN+rVV10 relaxation in VASP, 6 runs (100 atoms): 1,022 to 2,363 s each on 16 vCPUs (AMD EPYC).", "r²SCAN response to a field in VASP, with no result, 3 runs: 104 to 9,102 s each on 16 vCPUs (AMD EPYC).", "r²SCAN+rVV10 elastic constants in VASP, 6 runs (100 atoms): 876 to 3,050 s each on 16 vCPUs (AMD EPYC, Intel Xeon).", "HSE06 levels in VASP, 4 runs (100 atoms): 209 to 486 s each on 16 vCPUs (AMD EPYC, Intel Xeon).", "r²SCAN optical spectrum in VASP, 4 runs (100 atoms): 503 to 721 s each on 16 vCPUs (AMD EPYC, Intel Xeon).", "r²SCAN response to a field in VASP (100 atoms): 8,758 s on 16 vCPUs (AMD EPYC).", "r²SCAN+rVV10 force constants in VASP (100 atoms): 605 s on 16 vCPUs (AMD EPYC)."]}